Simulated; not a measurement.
{"formula": "Rb2CuF6", "space_group": "I4/mmm", "property": "magnetic ordering temperature, exchange couplings and magnons", "method": {"name": "r²SCAN fit to collinear orders' energies, with a classical Monte Carlo", "program": "The DFT code and UppASD 6.0.2", "known_error": "Our tests had too few crystals with such spins to give its error."}, "notes": ["These values belong to the calculated collinear order, which may well not be the real one, and another order would have others.", "The couplings are from the energies of collinear orders, with the relaxed crystal held. 14 runs were made, in cells of up to 36 atoms. The k-meshes have 32 to 72 points.", "The Curie–Weiss temperature is much rougher than an ordering temperature, and can have the wrong sign where couplings compete.", "With the same couplings, quantum spins S would have mean-field and Curie–Weiss temperatures (S + 1)/S times as large as these classical ones.", "The remaining notes are on the crystal's structure and ground state.", "r²SCAN can choose the wrong magnetic order, or give one to a crystal that really has none."], "caution": "Some of these results are doubtful; see the notes after them.", "structure": {"cell": {"a": 6.08, "c": 8.117}, "sites": [["Rb", "4d", 0, 0.5, 0.25], ["Cu", "2a", 0, 0, 0], ["F", "4e", 0, 0, 0.2161], ["F", "8h", 0.216, 0.216, 0]], "relaxed_in": "r²SCAN", "starting_structure": "a calculated one from the Materials Project"}, "values": {"neel_temperature_K": null}, "ground_state": {"method": "r²SCAN", "program": "dft", "energy_above_hull_meV_per_atom": 0, "magnetic_order": "antiferromagnetic", "kind_of_order_is_decided_in_this_method": false}, "notes_on_the_results": {"notes": ["This fit gave KCuF₃ five times its measured temperature, so with spins on Cu none of the figures below is given as a value.", "They are fitted to E = −Σ J e·e over pairs of unit vectors, so a positive J favours parallel spins. There are 5 couplings, out to 8.6 Å, which take in those of longer bonds. Of the couplings, 2 are too small to tell from none, and taken as none. The fit has no separate term for one bond within that reach, at 8.60 Å, so its coupling is either missing or taken in by others. The fit misses the energies by 0.01 meV per spin, where those energies span 2.8 meV per spin. The spins are Cu 1.0 μB, by the orders' net moments.", "The chief couplings in meV, each with the first atom's number of such neighbours and how their spins lie: Cu–Cu +0.24 (8 at 5.91 Å, half opposed), −0.45 (4 at 6.08 Å, opposed).", "All of one atom's couplings add up to: Cu +1.78 meV. In such a sum each counts as positive where it favours this order. In the model, parallel spins lie 0.84 meV per spin above this order, with the structure held.", "Cooled in UppASD, the model ends in another collinear order, 0.01 meV per spin below this order. That gain is 1.4% of the cooled state's energy. In that state the Cu–Cu pairs at 5.91 Å that are opposed in this order have a mean cosine of +1.00, and the Cu–Cu pairs at 5.91 Å that are parallel in this order have a mean cosine of −1.00. The gain is under twice what the fit misses its own energies by, so it doesn't show which state is really lower.", "In a classical Monte Carlo (UppASD) the cooled state orders at 3.3 K, against 7.0 K in mean field. That state isn't the collinear order that was calculated. In one direction its order has next to no stiffness, since its layers or chains are hardly coupled or since couplings cancel, and a lone layer or chain of such spins never quite orders. So the Monte Carlo's figure is only an estimate: the temperature at which the order spreads across the finite sample that was simulated, or across one of its layers. Whether and where the real crystal orders would depend on its anisotropy and on quantum fluctuations, which are left out. The Curie–Weiss temperature is +0.42 K for these classical spins.", "The remaining notes are on the crystal's structure and ground state.", "The crystal's relaxation began in space group Fm-3m with 9 atoms in the primitive cell, and didn't keep that symmetry.", "Learned potentials relaxed some other structures of this formula and put them higher, and DFT didn't calculate them, so one may still be lower.", "The magnetic order is undecided, since the lowest states are too close to rank with confidence.", "Without a U, the gap in r²SCAN of a compound with moments on an open d shell can be several times too narrow."]}, "run_times": {"this_property": ["r²SCAN single point, 2 runs (18 atoms, 72 k-points, spin-polarised): 19 to 20 s each on 4 vCPUs (Intel Xeon).", "r²SCAN single point, 12 runs (36 atoms, spin-polarised): from 12 s (36 k-points) to 32 s (32 k-points) on 16 vCPUs, summing to 4.3 min.", "UppASD, classical Heisenberg Monte Carlo temperature scan with the model's ground state (2 spins and 12 couplings per cell, supercells of some thousands of spins): 47 s on 16 vCPUs (AMD EPYC).", "Together these used 84 vCPU-minutes."]}}